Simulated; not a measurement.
{"material": "amorphous Nb₆₃Si₂₄La₁₃ oxide", "nominal_atomic_percent": {"La": 4.0, "Nb": 19.38, "O": 69.23, "Si": 7.38}, "how_its_cells_were_made": "The learned potential PET-MAD-S 1.6 cooled 6 melts of about 102 atoms (starting temperature 3000 to 3900 K) at 66 to 85 K/ps, with its pressure corrected to DFT's, to 45% of their starting temperature, and then to 300 K in a few ps. VASP, in r²SCAN+rVV10 without spin, then relaxed each glass's atoms and volume at 0 K. Springs kept the hot anions from pairing. So fast a quench leaves more disorder than a real glass has, and the composition may really crystallise or unmix.", "cells": 6, "density": {"method": "The volume that VASP's r²SCAN+rVV10 gave after the learned potential's quench.", "known_error": "It was 4% from the measured density (root mean square) in 45 oxide glasses and dense films.", "g_per_cm3": 4.11}, "thermal_conductivity": {"method": "Calculated by the harmonic theory of Allen and Feldman, in r²SCAN+rVV10 without spin, by our plane-wave PAW DFT code. That relaxed each cell's atoms again at its volume, to 0.003 eV/Å, and found its force constants by perturbation theory, at 500 eV and Γ. They were interpolated to 4×4×4 wavevectors, with the long-ranged forces of the Born charges. A mode's diffusivity sums its couplings to the others by the heat flux, and we gave that sum's delta function a Gaussian's standard deviation of 1.1 to 1.2 meV, which is four spacings of the lower half of the modes. The modes have Bose–Einstein statistics, and the structure is frozen at every temperature. Anharmonicity, the long free paths of sound waves, any electrons' heat and a film's interfaces are left out.", "known_error": "It usually reads low, and it failed its check on films. For about 55 bulk oxide glasses at room temperature, it gave a median 0.8 of the measured value, and 0.65 to 1.1 for eight in ten. About a quarter of those were measured as diffusivities, which we multiplied by our own heat capacities. For 19 oxide and nitride films the median was 0.8 too, but that range was 0.5 to 1.6, and it predicted the changes between one laboratory's films no better than assuming none. In–Zn and In–Ga–Zn oxides read 0.45 to 0.75, and no oxide of Hf or Zr could be checked. Other temperatures are nearly unchecked, and the cold values can be much lower still, as Si₃N₄'s was at 100 K.", "numerical_tests": "In tests on three to fourteen oxide cells each, other k-points, a higher cutoff or HSE06 moved the value at 300 K by under 2%. Twice the atoms moved Al₂O₃'s by 2%, and SiO₂'s by −1 ± 8%. VASP's force constants, with our own sum, agreed within 3% in two cells.", "cautions": ["Some of these results are doubtful; see the notes after them."], "at_300_k_w_per_m_k": 0.658, "its_standard_error_over_the_cells": 0.01, "by_cell_at_300_k_w_per_m_k": {"1": 0.601, "2": 0.669, "3": 0.665, "4": 0.661, "5": 0.642, "6": 0.709}, "thermal_diffusivity_at_300_k_mm2_per_s": 0.33, "by_temperature_w_per_m_k": {"100 K": 0.343, "150 K": 0.462, "200 K": 0.548, "250 K": 0.611, "300 K": 0.658, "400 K": 0.722, "500 K": 0.76, "600 K": 0.784}, "notes_on_the_results": {"cautions": ["In cells 4 and 6, some interpolated modes away from Γ are imaginary, and are left out."]}}, "minimum_thermal_conductivity": {"method": "Cahill and Pohl's formula, for comparison, with the speeds of sound from Voigt's averages of VASP's r²SCAN+rVV10 elastic constants. For those a learned potential proposed how the ions follow a strain.", "known_error": "For about 75 oxides and nitrides, the value at 300 K was a median 1.0 times the measured one, and 0.7 to 1.6 for eight in ten. Such cells' Young's moduli average about a fifth under the measured ones, so the speeds are probably a tenth low.", "longitudinal_and_transverse_speeds_km_per_s": [4.52, 2.44], "at_300_k_w_per_m_k": 0.8, "at_high_temperature_w_per_m_k": 0.87}, "thermodynamics": {"method": "Our harmonic sums over the same r²SCAN+rVV10 modes of our DFT code, at constant volume.", "known_error": "They weren't checked against measurements. They leave out anharmonicity, expansion, the glass transition and the configurational entropy.", "heat_capacity_j_per_g_k": {"100 K": 0.203, "150 K": 0.302, "200 K": 0.379, "250 K": 0.438, "300 K": 0.484, "400 K": 0.547, "500 K": 0.585, "600 K": 0.609}, "vibrational_entropy_at_300_k_j_per_k_and_mole_of_atoms": 19.0, "zero_point_energy_mev_per_atom": 77.0}, "vibrations": {"method": "Our sums over the same harmonic r²SCAN+rVV10 modes and Allen–Feldman diffusivities of our DFT code, with the cells pooled. A participation ratio is 1 where all atoms share a mode's energy equally.", "known_error": "They weren't checked against measurements. In four cells of various glasses, VASP's wavenumbers agreed within about 5 cm⁻¹ (root mean square). So small a cell describes the lowest band poorly, and overstates a localised mode's participation ratio.", "columns": ["per cent of the modes", "their mean diffusivity in mm²/s", "per cent of the conductivity at 300 K", "their mean participation ratio at Γ", "per cent of the infrared intensity at Γ, by the Born charges of every cell"], "by_wavenumber_per_cm": {"0 to 100": [9.3, 0.58, 22.6, 0.26, 0.9], "100 to 200": [16.9, 0.381, 26.1, 0.4, 4.8], "200 to 300": [16.7, 0.309, 19.4, 0.42, 9.8], "300 to 400": [13.8, 0.263, 12.3, 0.39, 11.4], "400 to 500": [11.2, 0.215, 7.1, 0.3, 13.7], "500 to 600": [8.2, 0.206, 4.1, 0.22, 14.1], "600 to 700": [6.2, 0.265, 3.3, 0.19, 12.6], "700 to 800": [4.4, 0.306, 2.1, 0.2, 10.5], "800 to 900": [5.0, 0.245, 1.5, 0.17, 9.7], "900 to 1000": [4.9, 0.22, 1.0, 0.15, 7.5], "1000 to 1100": [2.8, 0.18, 0.4, 0.09, 4.1], "1100 to 1200": [0.5, 0.04, 0.0, 0.03, 0.9]}}, "dielectric_response": {"method": "Perturbation theory in r²SCAN+rVV10 by our DFT code, on a shifted 2×2×2 mesh, with the ions' part from the harmonic modes at Γ. One soft mode can dominate that part in a cell, so these are medians over every cell.", "known_error": "These weren't themselves checked against measurements. In 356 oxide cells both constants were a median 2% above those of a method in VASP, whose static constant erred by about 25% against measured oxides. That one was 1.6 to 1.8 times too high for five of nine films with much La or Zr, and only 0.4 to 0.6 of the four highest measured constants, those of Nb₂O₅, SrTa₂O₆, LaLuO₃ and a bismuth borate.", "electronic_dielectric_constant": 3.81, "static_dielectric_constant": 16.7, "mean_born_charges_e": {"La": 4.41, "Nb": 5.68, "O": -2.26, "Si": 3.86}}, "run_times": ["r²SCAN+rVV10 relaxation, perturbation theory with a field and Allen–Feldman sums in our DFT code, 6 runs (100 to 104 atoms): 550 to 774 s each on 16 vCPUs (AMD EPYC)."]}